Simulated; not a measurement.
{"formula": "Ca2AgAu4Zn3", "space_group": "P-4m2", "property": "electric field gradients and quadrupole couplings", "method": {"name": "r²SCAN", "program": "dft", "known_error": "These runs use's own PAW data, which differ from the ground state's."}, "notes": ["The gradients are for atoms at rest. Vzz is the tensor's principal value of largest size. A coupling is the size of eQVzz/h, for the isotope's tabulated quadrupole moment Q (Stone, IAEA, INDC(NDS)-0833, 2021). A site's number counts its element's sites in the structure's order.", "Spin–orbit coupling is left out, which can move the gradients at and beside Au. In our tests it moved some heavy elements' by next to nothing, and Bi's in Bi₂Se₃ by over half."], "caution": "Some of these results are doubtful; see the notes after them.", "values": {"sites": {"Ca": {"Vzz_1e21_V_per_m2": 1.39, "asymmetry": 0.19, "isotope": "43Ca", "quadrupole_coupling_size_MHz": 1.37, "highest_NQR_line_MHz": 0.293}, "Ag": {"Vzz_1e21_V_per_m2": -0.48, "asymmetry": 0.0}, "Au1": {"Vzz_1e21_V_per_m2": 3.88, "asymmetry": 0.0, "Vzz_axis": "along c", "isotope": "197Au", "quadrupole_coupling_size_MHz": 51.4, "highest_NQR_line_MHz": 25.7}, "Au2": {"Vzz_1e21_V_per_m2": 2.11, "asymmetry": 0.0, "Vzz_axis": "along c", "isotope": "197Au", "quadrupole_coupling_size_MHz": 27.8, "highest_NQR_line_MHz": 13.9}, "Au3": {"Vzz_1e21_V_per_m2": -18.1, "asymmetry": 0.06, "Vzz_axis": "along c (towards a neighbouring Zn)", "isotope": "197Au", "quadrupole_coupling_size_MHz": 239, "highest_NQR_line_MHz": 120}, "Zn1": {"Vzz_1e21_V_per_m2": -0.84, "asymmetry": 0.0, "isotope": "67Zn", "quadrupole_coupling_size_MHz": 2.48, "highest_NQR_line_MHz": 0.744}, "Zn2": {"Vzz_1e21_V_per_m2": -4.53, "asymmetry": 0.07, "isotope": "67Zn", "quadrupole_coupling_size_MHz": 13.4, "highest_NQR_line_MHz": 4.01}}}, "structure": {"cell": {"a": 4.174, "c": 11.625}, "sites": [["Ca", "2g", 0, 0.5, 0.2523], ["Ag", "1a", 0, 0, 0], ["Au", "1c", 0.5, 0.5, 0.5], ["Au", "1d", 0, 0, 0.5], ["Au", "2g", 0, 0.5, 0.8477], ["Zn", "1b", 0.5, 0.5, 0], ["Zn", "2g", 0, 0.5, 0.6327]], "relaxed_in": "r²SCAN", "starting_structure": "a calculated one from the Alexandria database"}, "ground_state": {"method": "r²SCAN", "program": "dft", "energy_above_hull_meV_per_atom": 52, "magnetic_order": "none"}, "notes_on_the_results": {"notes": ["At Au1, a coarser mesh of k-points changes the gradient by 9%.", "At Au2, a coarser mesh of k-points changes the gradient by 6%.", "At Au3, a coarser mesh of k-points changes the gradient by 6%.", "By Löwdin's projections in the DFT code, Au1's d orbitals hold 9.77 electrons, and dxy + dx²−y² − (dxz + dyz)/2 − dz² is 0.00, with z along the axis of Vzz; Au2's d orbitals hold 9.77 electrons, and dxy + dx²−y² − (dxz + dyz)/2 − dz² is 0.00, with z along the axis of Vzz; Au3's d orbitals hold 9.76 electrons, and dxy + dx²−y² − (dxz + dyz)/2 − dz² is +0.01, with z along the axis of Vzz. These counts move charge from anions to cations, so they compare only between sites with like neighbours, and to about 0.03 electron. A positive imbalance makes Vzz more positive, but uneven p orbitals, which aren't counted, often outweigh it.", "The gradient at Au1, Au2 and Au3 is less sure than the known error says. Those of linear gold(I) were 11 to 38% too small, and those of square-planar gold(III) up to 1.9 mm/s off, most of all where the measured one is near zero.", "At Ca, Ag, Zn1 and Zn2, a coarser mesh of k-points may change the gradient by up to a quarter, or by 0.04 × 10²¹ V/m² where it is small."]}, "run_times": {"this_property": ["r²SCAN single point with electric field gradients (10 atoms, 1,960 k-points): 3.8 min on 4 vCPUs (Intel Xeon).", "r²SCAN single point with electric field gradients on a coarser k-mesh as a check (10 atoms, 968 k-points): 42 s on 4 vCPUs (Intel Xeon).", "r²SCAN single point (10 atoms, 432 k-points): 44 s on 4 vCPUs (AMD EPYC).", "Together these used 21 vCPU-minutes."]}}